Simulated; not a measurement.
{"property": "formation energy and charge levels of a defect in a 2D semiconductor or insulator", "host": "monolayer MoS₂ (2H)", "formula": "MoS2", "defect": "an adatom of Cr", "symbol": "Cr_ad", "series": ["Adatoms on monolayer MoS₂, with what is put in changing", "Monolayers with Cr as an adatom, with the host changing"], "method": "Plane-wave PAW DFT in our DFT code, on a free-standing monolayer that repeats only in its plane, with no symmetry and no vibrations. r²SCAN+rVV10 made 116 rough relaxations in a cell of 48 sites at one k-point, from different sites, remade bonds, random moves and net spins, and from the lowest neutral shapes among 120 relaxations in the learned potential PET-MAD and in another. r²SCAN+rVV10 relaxed the lowest few at each charge in the main cell of 108 sites at Γ, and HSE06, which has no dispersion here, relaxed the lowest few of those, and each charge's shape at the next. r²SCAN+rVV10 also tried HSE06's lowest. rev-vdW-DF2 relaxed only r²SCAN+rVV10's lowest, or failing that HSE06's. Each of these three functionals has its own lattice, which is held. Forces were brought under 0.025 eV/Å. The charges from −2 to +2 were tried. The screened hybrid is a single point on HSE06's structure. It is r²SCAN with a share of exact exchange that follows the sheet's calculated screening, from 6% at short range to 100% at long range. Spin–orbit coupling is only in the values that name it, which are single points with any moment along the normal. Each listed charge's lowest state in the main cell was tested by our DFT code's search for lower electronic states. A charged cell is corrected to a lone defect by our own form of the dielectric-slab correction (after Komsa and others, Phys. Rev. X 4, 031044), with r²SCAN+rVV10's static polarisabilities and the far atoms' potentials.", "lab_check_and_known_error": "This kind missed its lab check for levels, sites and ionisation energies, and passed it for the type of doping. The levels were measured by tunnelling in Mo and W dichalcogenides on substrates, while these sheets are free, and are themselves uncertain by 0.1 to 0.35 eV. With spin–orbit shifts added, HSE06's one-electron levels missed 21 measured depths by 0.30 eV on average (14% of the gap, against a mark of 10%), mostly by being shallower, and ordered 87% of clearly different pairs rightly. Its charge transition levels missed 12 by 0.29 eV (15%), the screened hybrid's by 0.27 (14%), and both ordered only 55% rightly. HSE06 had the measured type of doping in 24 of 26 cases, and the site, shape or spin in 10 of 14, some of them measured on thicker crystals, and two hosts' ionisation energies missed by 3% on average. Before doubtful measurements were set aside those were 25 of 29, 10 of 15 and, for three hosts, 6%. No formation energy was checked against a measurement. In r²SCAN+rVV10, and mostly in Mo and W dichalcogenides, a cell about twice as large moved formation energies and levels by 0.02 eV on average (under 1% of the mean energy or gap), though a shallow carrier's can move by 0.2. In that functional VASP repeated 49 formation energies to 0.02 eV on average (0.7% of their mean size), and 99 levels to under 0.01 eV (0.3% of the gap). In 59 cases from across this kind, a search with three times the starts found an HSE06 state that was over 0.1 eV lower (4% of a typical gap) at 10 of 195 charges, by up to 0.85 eV, though at none in a Mo or W dichalcogenide.", "definitions": "A defect counts as named while its guests stay near their sites and no other atom leaves its own by most of a bond. Other defects of the same atoms, such as swaps, weren't searched in full. Charge transition levels are thermodynamic, between the lowest shapes and spins found at each charge, and include the weakly screened energy of charging a sheet in vacuum. Of the band gaps, only the screened hybrid's and G₀W₀'s have that energy too, so a level just beyond another method's edge (a negative depth) can be inside a free sheet's gap. The screened hybrid's depths can be a few tenths of an eV too large, as its gap is mostly wider than G₀W₀'s and lacks spin–orbit coupling. A substrate or a dielectric would narrow the gap, and make donors and acceptors shallower. A carrier spreads over the cell if its mean weight on the outer half of the atoms is over 60% of that on all. A charge that is only such a carrier isn't counted, and a method that doesn't hold a charge has no value for its levels. A defect that is positive at mid-gap acts as a donor, and one that is negative as an acceptor, while a neutral one may still be a deep trap. There two charges are given where a level lies within 0.1 eV, and a neutral defect's spread carrier counts as given up. The screening length is 2π times the in-plane polarisability. One-electron levels are Kohn–Sham eigenvalues above that method's valence band, aligned by the far atoms with no charge correction. They're among the ten bands on either side of the last filled one, less those that spread over the cell. Without spin or spin–orbit coupling each holds two electrons. HSE06's solid reservoirs have r²SCAN+rVV10's cells, which are scaled to its own minimum unless they hold layers, chains or molecules. In a limit that is rich in one of the host's elements, the monolayer sets the other's, and no further compound is considered. A method in which the monolayer is unstable against its elements has no such limits. Heights count from the bent sheet, and nearest atoms are in Å from the defect's middle, with z along the normal. Moments are Hirshfeld's. A small v is a vacancy.", "notes": ["The functionals differ over magnetic metals, and HSE06 suits them least, so formation energies from metallic Cr are less sure, though the levels don't rest on that. In HSE06, r²SCAN+rVV10 and rev-vdW-DF2 that metal has 3.2, 2.4 and 0.7 μB, and a cohesion of 2.8, 3.7 and 4.3 eV an atom.", "In r²SCAN+rVV10 the level to the charge +2 lies well inside the valence band, and isn't listed.", "In r²SCAN+rVV10 the level to the charge -1 lies well inside the conduction band, and isn't listed.", "At the charge -2, r²SCAN+rVV10 didn't hold a further electron at the defect."], "host_values": {"lattice_constants_Å": {"HSE06": [3.15], "r²SCAN+rVV10": [3.172], "rev-vdW-DF2": [3.17]}, "bonds_in_HSE06_Å": {"Mo–S": [2.39]}, "band_gap_eV": {"HSE06": 2.22, "screened hybrid": 2.75, "r²SCAN+rVV10": 1.77, "rev-vdW-DF2": 1.73, "r²SCAN+rVV10 with spin–orbit coupling": 1.73, "G₀W₀ from r²SCAN, on HSE06's structure": 2.49}, "valence_band_from_the_vacuum_eV": {"HSE06": -6.38, "screened hybrid": -6.66, "r²SCAN+rVV10": -6.16, "rev-vdW-DF2": -6.16, "r²SCAN+rVV10 with spin–orbit coupling": -6.12}, "static_screening_length_in_r²SCAN+rVV10_Å": 42.2, "formation_energy_eV_per_formula_unit": {"HSE06": -2.92, "r²SCAN+rVV10": -2.78, "rev-vdW-DF2": -2.68}}, "formation_energy_when_neutral_eV": {"from bcc Cr": {"HSE06": 2.01, "r²SCAN+rVV10": 2.36, "rev-vdW-DF2": 2.93}}, "energy_released_as_the_free_neutral_atom_joins_the_sheet_eV": {"HSE06": 0.79, "r²SCAN+rVV10": 1.38, "rev-vdW-DF2": 1.41}, "charge_with_the_Fermi_level_at_mid_gap": {"HSE06": "+1", "screened hybrid": "+1", "r²SCAN+rVV10": "+1", "rev-vdW-DF2": "+1"}, "charges_stable_within_the_gap": {"HSE06": [1, 0], "screened hybrid": [1, 0]}, "charge_transition_levels": [{"transition": "(+1/0)", "from_the_vacuum_eV": {"HSE06": -4.77, "screened hybrid": -4.89, "r²SCAN+rVV10": -4.96, "rev-vdW-DF2": -5.06, "r²SCAN+rVV10 with spin–orbit coupling": -4.96}, "above_the_valence_band_eV": {"HSE06": 1.61, "screened hybrid": 1.77, "r²SCAN+rVV10": 1.2, "rev-vdW-DF2": 1.1, "r²SCAN+rVV10 with spin–orbit coupling": 1.16}, "below_the_conduction_band_eV": {"HSE06": 0.61, "screened hybrid": 0.98, "r²SCAN+rVV10": 0.57, "rev-vdW-DF2": 0.62, "r²SCAN+rVV10 with spin–orbit coupling": 0.57}}], "agreement_of_the_methods": "HSE06, r²SCAN+rVV10 and rev-vdW-DF2 agree on the sign of the formation energy from the elements, and span 0.92 eV, or 31% of the largest. HSE06, screened hybrid, r²SCAN+rVV10 and rev-vdW-DF2 agree on its charge at mid-gap. From the vacuum, the 4 functionals' (+1/0) levels span 0.29 eV, or 13% of HSE06's gap.", "states": [{"charge": 1, "method": "HSE06", "net_spin_μB": 5, "structure": "One Cr lies 1.61 Å beyond the sheet's outer plane of atoms, in line with a site of Mo along the normal, with 3 S at 2.46 Å and 1 Mo at 3.14 Å.", "largest_moments_μB": ["Cr 4.50", "S 0.07", "S 0.07", "S 0.07"], "Bader_charges_e": ["Cr +0.91"], "one_electron_levels_in_the_gap_eV": {"HSE06": ["0.06 (×2): up, filled, 57% on Cr, 25% on Mo, 18% on S", "2.12: up, empty, 57% on Mo, 25% on S, 18% on Cr", "2.20: up, empty, 63% on Mo, 25% on S, 12% on Cr"], "r²SCAN+rVV10 with spin–orbit coupling": ["0.18: filled", "0.23 (×2): filled", "1.56: empty"]}, "charge_correction_eV": 0.93, "nearest_atoms": ["Cr 0.00 0.00 3.19", "S 0.00 1.87 1.59", "S 1.62 -0.94 1.59", "S -1.62 -0.94 1.59", "Mo 0.00 0.00 0.05"], "next_states_found": [{"higher_by_eV": {"HSE06": 0.16}, "net_spin_μB": 5, "structure": "One Cr lies 1.74 Å beyond the sheet's outer plane of atoms, in a hollow, with 3 S at 2.52 Å."}]}, {"charge": 0, "method": "HSE06", "net_spin_μB": 6, "structure": "One Cr lies 1.65 Å beyond the sheet's outer plane of atoms, in line with a site of Mo along the normal, with 3 S at 2.47 Å and 1 Mo at 3.19 Å.", "largest_moments_μB": ["Cr 4.69", "Mo 0.41", "S 0.08", "S 0.08", "S 0.08", "Mo 0.06", "Mo 0.06"], "Bader_charges_e": ["Cr +0.74"], "one_electron_levels_in_the_gap_eV": {"HSE06": ["0.07: up, filled, 61% on Cr, 21% on Mo, 17% on S", "0.41 (×2): up, filled, 70% on Cr, 16% on S, 14% on Mo", "1.82: up, filled, 53% on Mo, 28% on S, 19% on Cr"], "r²SCAN+rVV10 with spin–orbit coupling": ["0.06: filled", "0.11: filled", "0.47: filled", "0.66 (×2): filled", "1.54: filled"]}, "nearest_atoms": ["Cr 0.00 0.00 3.23", "S 0.00 1.86 1.59", "S 1.61 -0.93 1.59", "S -1.61 -0.93 1.59", "Mo 0.00 0.00 0.04"], "next_states_found": [{"higher_by_eV": {"HSE06": 0.1}, "net_spin_μB": 4, "structure": "One Cr lies 1.51 Å beyond the sheet's outer plane of atoms, in line with a site of Mo along the normal, with 3 S at 2.42 Å and 1 Mo at 3.02 Å."}, {"higher_by_eV": {"HSE06": 0.12}, "net_spin_μB": 6, "structure": "One Cr lies 1.84 Å beyond the sheet's outer plane of atoms, in a hollow, with 3 S at 2.57 Å."}]}], "lowest_neutral_shapes_of_the_search": [{"method": "r²SCAN+rVV10, roughly, in the small cell", "above_the_lowest_eV": 0.0, "net_spin_μB": 6, "structure": "One Cr lies 1.57 Å beyond the sheet's outer plane of atoms, in line with a site of Mo along the normal, with 3 S at 2.42 Å and 1 Mo at 3.11 Å."}, {"method": "r²SCAN+rVV10, roughly, in the small cell", "above_the_lowest_eV": 0.14, "net_spin_μB": 6, "structure": "One Cr lies 1.65 Å beyond the sheet's outer plane of atoms, in a hollow, with 3 S at 2.46 Å."}, {"method": "r²SCAN+rVV10, roughly, in the small cell", "above_the_lowest_eV": 1.14, "net_spin_μB": 2, "structure": "One Cr lies 1.16 Å beyond the sheet's outer plane of atoms, in line with a site of Mo along the normal, with 3 S at 2.21 (×2) and 2.27 Å and 1 Mo at 2.72 Å."}, {"method": "r²SCAN+rVV10, roughly, in the small cell", "above_the_lowest_eV": 1.27, "net_spin_μB": 2, "structure": "One S lies 1.15 Å outwards and 0.83 Å sideways from a site of S, with 1 Cr at 2.06 Å and 1 Mo at 2.73 Å. From it, that site's other neighbours are 2 Mo at 3.71 Å. One Cr lies 0.48 Å outwards and 1.11 Å sideways from a site of S, with 3 S at 2.06 and 2.36 (×2) Å and 4 Mo at 2.66 (×2), 3.29 and 3.47 Å."}], "run_times": ["r²SCAN+rVV10 single point in our DFT code (48 atoms): 16 s on 4 vCPUs (AMD EPYC).", "r²SCAN+rVV10 rough relaxations of the search, up to eight in turn, in our DFT code, 20 runs (49 atoms): 65 to 3,489 s each on 4 vCPUs (AMD EPYC, Intel Xeon).", "relaxations with a learned potential, and not DFT (49 atoms): 4 s on one shared H100.", "relaxations with the learned potential PET-MAD, and not DFT (49 atoms): 90 s on 16 vCPUs (AMD EPYC).", "r²SCAN+rVV10 single point in our DFT code, 4 runs (108 to 109 atoms): 25 to 95 s each on 16 vCPUs (AMD EPYC).", "r²SCAN+rVV10 relaxation in our DFT code, 15 runs (109 atoms): 82 to 239 s each on 16 vCPUs (AMD EPYC, Intel Xeon).", "HSE06 single point in our DFT code (108 atoms): 13 s on one H200.", "HSE06 relaxation in our DFT code, 6 runs (109 atoms): 14 to 20 s each on one H200.", "HSE06 search for a lower electronic state in our DFT code, 2 runs (109 atoms): 29 to 52 s each on one H200.", "r²SCAN+rVV10 search for a lower electronic state in our DFT code, 2 runs (109 atoms): 263 to 283 s each on 16 vCPUs (AMD EPYC).", "screened hybrid single point in our DFT code (108 atoms): 22 s on one H200.", "screened hybrid single point with a search for a lower electronic state in our DFT code, 2 runs (109 atoms): 57 to 74 s each on one H200.", "rev-vdW-DF2 single point in our DFT code (108 atoms): 21 s on 16 vCPUs (AMD EPYC).", "rev-vdW-DF2 relaxation with a search for a lower electronic state in our DFT code, 2 runs (109 atoms): 182 to 199 s each on 16 vCPUs (AMD EPYC).", "r²SCAN+rVV10 spin–orbit single point in our DFT code (108 atoms): 10 s on one H200.", "r²SCAN+rVV10 spin–orbit single point with a search for a lower electronic state in our DFT code, 2 runs (109 atoms): 25 to 28 s each on one H200."]}